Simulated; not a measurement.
{"material": "amorphous Nb₅₀La₂₇Al₂₃ oxide", "nominal_atomic_percent": {"Al": 7.67, "La": 9.0, "Nb": 16.67, "O": 66.67}, "how_its_cells_were_made": "The learned potential PET-MAD-S 1.6 cooled 6 melts of about 101 atoms (starting temperature 3600 to 4200 K) at 80 to 92 K/ps, with its pressure corrected to DFT's, to 45% of their starting temperature, and then to 300 K in a few ps. VASP, in r²SCAN+rVV10 without spin, then relaxed each glass's atoms and volume at 0 K. Springs kept the hot anions from pairing. So fast a quench leaves more disorder than a real glass has, and the composition may really crystallise or unmix.", "cell": "Number 1 of 6. One cell's values scatter about the glass's.", "atoms_in_the_cell": {"Al": 8, "La": 9, "Nb": 17, "O": 68}, "structure": {"method": "A learned potential's quench, last relaxed in r²SCAN+rVV10 by our DFT code.", "cubic_cell_side_angstrom": 11.531, "positions_angstrom": {"Al": [[0.99, 3.89, 3.4], [2.21, 9.86, 2.94], [0.02, 10.3, 7.43], [1.56, 1.37, 3.42], [5.57, 5.4, 10.67], [11.01, 4.13, 0.86], [7.91, 10.78, 0.28], [0.2, 8.6, 4.76]], "La": [[0.02, 7.04, 1.65], [5.78, 1.78, 7.4], [3.0, 11.41, 9.7], [5.12, 8.74, 3.96], [3.0, 3.5, 0.65], [10.51, 1.83, 5.76], [11.12, 5.47, 6.24], [1.01, 6.09, 9.81], [9.04, 7.67, 9.19]], "Nb": [[3.82, 7.59, 0.79], [9.0, 4.48, 3.57], [1.96, 3.44, 7.97], [2.73, 6.24, 5.54], [8.81, 2.35, 0.54], [8.95, 11.07, 8.73], [8.3, 7.6, 5.45], [7.44, 11.05, 4.77], [2.56, 11.08, 6.01], [9.14, 9.2, 2.59], [11.07, 9.84, 10.88], [9.39, 4.28, 8.93], [0.28, 1.82, 10.17], [3.98, 8.06, 8.75], [5.68, 1.76, 11.12], [5.53, 5.63, 7.17], [7.27, 6.74, 1.73]], "O": [[1.79, 5.38, 7.48], [1.73, 0.96, 5.19], [0.96, 8.65, 3.17], [2.24, 8.02, 9.11], [1.74, 4.9, 4.68], [7.33, 5.19, 2.7], [4.44, 8.31, 10.79], [10.85, 5.46, 11.36], [3.47, 7.05, 4.13], [7.56, 7.95, 3.53], [9.36, 3.68, 7.23], [6.5, 0.05, 11.29], [4.24, 5.72, 0.31], [10.54, 5.86, 8.53], [11.23, 3.44, 9.34], [10.94, 2.5, 0.31], [7.04, 2.51, 0.96], [10.03, 8.25, 4.18], [4.86, 1.24, 9.46], [3.51, 9.08, 2.03], [6.36, 4.08, 7.44], [1.27, 10.23, 11.01], [1.79, 1.57, 11.19], [7.65, 9.52, 1.48], [10.83, 9.51, 8.83], [9.43, 3.87, 1.7], [5.12, 6.21, 9.07], [4.14, 0.21, 6.56], [11.01, 7.98, 10.83], [3.97, 7.33, 6.95], [0.31, 10.01, 5.74], [8.05, 5.55, 9.14], [5.49, 7.43, 2.0], [4.39, 9.78, 8.53], [9.58, 7.68, 6.73], [4.35, 5.08, 5.87], [2.4, 2.82, 2.86], [6.92, 6.25, 11.5], [7.73, 0.85, 8.73], [1.02, 7.31, 5.67], [5.92, 11.0, 3.83], [10.26, 0.02, 7.32], [5.46, 3.66, 10.66], [1.68, 11.43, 2.59], [3.03, 9.89, 4.6], [3.57, 2.98, 7.38], [8.9, 10.03, 10.56], [1.73, 10.66, 7.73], [7.29, 9.38, 5.6], [8.09, 9.61, 8.13], [4.27, 1.54, 0.65], [9.13, 7.26, 1.67], [0.5, 3.25, 6.64], [7.55, 0.92, 5.93], [6.75, 6.86, 6.37], [10.69, 0.28, 10.04], [8.79, 2.94, 4.39], [8.74, 5.79, 4.99], [0.9, 4.61, 1.75], [2.02, 7.17, 0.5], [8.72, 2.94, 10.29], [10.48, 9.59, 1.36], [0.08, 2.36, 3.72], [10.84, 4.95, 3.73], [2.23, 4.04, 9.84], [8.97, 0.54, 0.86], [8.99, 10.81, 3.66], [1.46, 1.57, 8.63]]}}, "density": {"method": "The volume that VASP's r²SCAN+rVV10 gave after the learned potential's quench.", "known_error": "It was 4% from the measured density (root mean square) in 45 oxide glasses and dense films.", "g_per_cm3": 4.48}, "thermal_conductivity": {"method": "Calculated by the harmonic theory of Allen and Feldman, in r²SCAN+rVV10 without spin, by our plane-wave PAW DFT code. That relaxed the cell's atoms again at its volume, to 0.003 eV/Å, and found its force constants by perturbation theory, at 500 eV and Γ. They were interpolated to 4×4×4 wavevectors, with the long-ranged forces of the Born charges. A mode's diffusivity sums its couplings to the others by the heat flux, and we gave that sum's delta function a Gaussian's standard deviation of 1 meV, which is four spacings of the lower half of the modes. The modes have Bose–Einstein statistics, and the structure is frozen at every temperature. Anharmonicity, the long free paths of sound waves, any electrons' heat and a film's interfaces are left out.", "known_error": "It usually reads low, and it failed its check on films. For about 55 bulk oxide glasses at room temperature, it gave a median 0.8 of the measured value, and 0.65 to 1.1 for eight in ten. About a quarter of those were measured as diffusivities, which we multiplied by our own heat capacities. For 19 oxide and nitride films the median was 0.8 too, but that range was 0.5 to 1.6, and it predicted the changes between one laboratory's films no better than assuming none. In–Zn and In–Ga–Zn oxides read 0.45 to 0.75, and no oxide of Hf or Zr could be checked. Other temperatures are nearly unchecked, and the cold values can be much lower still, as Si₃N₄'s was at 100 K.", "at_300_k_w_per_m_k": 0.655, "along_x_y_and_z_at_300_k_w_per_m_k": [0.621, 0.674, 0.67], "by_temperature_w_per_m_k": {"100 K": 0.351, "150 K": 0.469, "200 K": 0.551, "250 K": 0.611, "300 K": 0.655, "400 K": 0.713, "500 K": 0.747, "600 K": 0.768}}, "dielectric_response": {"method": "Perturbation theory in r²SCAN+rVV10 by our DFT code, on a shifted 2×2×2 mesh, with the ions' part from the harmonic modes at Γ. One soft mode can dominate that part in a cell.", "known_error": "These weren't themselves checked against measurements. In 356 oxide cells both constants were a median 2% above those of a method in VASP, whose static constant erred by about 25% against measured oxides. That one was 1.6 to 1.8 times too high for five of nine films with much La or Zr, and only 0.4 to 0.6 of the four highest measured constants, those of Nb₂O₅, SrTa₂O₆, LaLuO₃ and a bismuth borate.", "electronic_dielectric_constant": 3.73, "static_dielectric_constant": 14.6, "mean_born_charges_e": {"Al": 2.94, "La": 4.3, "Nb": 5.15, "O": -2.2}}, "run_times": ["r²SCAN+rVV10 relaxation, perturbation theory with a field and Allen–Feldman sums in our DFT code (102 atoms): 626 s on 16 vCPUs (AMD EPYC)."]}